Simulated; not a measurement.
{"formula": "CuAg4Au5", "space_group": "P4/mmm", "property": "optical response and colour of a metal", "method": {"name": "r²SCAN", "program": "dft", "known_error": "In our tests on 21 metals, its reflectance near 633 nm missed the measured one by 4 percentage points in the median, but by 19 to 28 in copper, TiN and AuAl₂, and in an earlier test by 38 in VN."}, "notes": ["The spectrum is that of independent particles, without local fields or spin–orbit coupling. The free electrons' damping isn't calculated, but taken as 0.1 eV. The transitions between bands are smeared by 0.1 eV, and their lifetimes, which would smooth peaks and dips, are left out.", "A reflectance is a flat surface's at normal incidence, and the colour is that of its mirror reflection in daylight. They and ε are means over polarisations. The film is free-standing and has that mean ε, and the sunlight is AM1.5G. The sphere is far smaller than the wavelength, and a value for a range is a mean over photon energy.", "r²SCAN puts the filled d bands of Ag and Au too high, so any transitions from them begin too low, in a true metal by some tenths of an eV.", "The lowest plasmon is taken as the first energy at which ε₁ rises through zero with an ε₂ under 2, or under 5 if that zero is sharp."], "values": {"unscreened_plasma_energy_of_free_electrons_eV": 8.42, "least_unscreened_plasma_energy_over_polarisations_eV": 7.61, "polarisation_of_plasmon_and_onset": "across c", "lowest_plasmon_eV": null, "interband_onset_eV": null, "reflectance_percent": {"450 nm": 42, "550 nm": 77, "633 nm": 89, "650 nm": 90}, "permittivity_at_633_nm": {"ε1": -13, "ε2": 3.2}, "interband_ε2": {"0.5 eV": 25, "0.75 eV": 10, "1 eV": 9.8, "1.25 eV": 6.4, "1.5 eV": 2.9, "2 eV": 2.3, "3 eV": 7.4, "5 eV": 4.6}, "plasmonic_quality_−ε1/ε2_at_633_nm": 4.2, "colour_CIELAB": {"L*": 90, "a*": 1, "b*": 29, "C*": 29}, "sunlight_absorbed_by_an_opaque_piece_percent": 18, "daylight_through_a_10_nm_film_percent": 57, "width_of_hyperbolic_range_eV": 0.0, "absorption_of_a_small_sphere_in_water_um2_per_um3": {"400 to 700 nm": 34, "700 to 1350 nm": 0.9}, "mean_interband_ε2_from_800_to_2500_nm": 9.2}, "structure": {"cell": {"a": 2.888, "c": 20.134}, "sites": [["Cu", "1a", 0, 0, 0], ["Ag", "2g", 0, 0, 0.19], ["Ag", "2g", 0, 0, 0.3967], ["Au", "1d", 0.5, 0.5, 0.5], ["Au", "2h", 0.5, 0.5, 0.086], ["Au", "2h", 0.5, 0.5, 0.2933]], "relaxed_in": "r²SCAN", "starting_structure": "a calculated one from the Alexandria database"}, "ground_state": {"method": "r²SCAN", "program": "dft", "energy_above_hull_meV_per_atom": 0, "magnetic_order": "none"}, "notes_on_the_results": {"notes": ["The free electrons' plasma energy is 8.42 eV (8.8 across c and 7.6 along c). The plasmon is given for light polarised across c, where the crystal conducts best. That polarisation's ε₁ first rises through zero at 6.31 eV, but with an ε₂ of 3.2 that is too damped to count as a plasmon. With such a loss a zero counts only if its width is under a fifth of its energy, and this one's width is more than that energy. That polarisation has no plasmon up to 24 eV.", "Up to 8 eV, the mean ε₂ of the transitions between bands has a local peak of 7.3 at 3.1 eV. For light polarised across c, the ε₂ of the transitions between bands is already over 1 at 0.3 eV, the lowest energy that is looked at, so no onset is given. But it falls under 1 higher up. Counting only energies below 5 eV, it stays there longest from 1.61 eV, and that stretch ends at 1.82 eV.", "At 633 nm, depending on the polarisation, it reflects 92% across c and 84% along c, a contrast of 8 points.", "Between 0.5 and 5 eV, a small sphere of it in water absorbs with its most prominent peak at 2.50 eV, where its cross-section for each volume is 62 μm² per μm³ and ε is −3.9 + 4.0i for the polarisation that absorbs most. By 5 eV that cross-section has risen further, to 81. The sphere's plasmon needs ε₁ near −3.5 and a small ε₂.", "From 5.85 eV to 6.30 eV, ε₁ is negative for one polarisation and positive for another. But to count as hyperbolic it has to be larger in size than ε₂ in both, and no such range is 0.05 eV wide. Within that stretch it comes nearest at 6.14 eV, where ε is −0.16 + 3.3i across c and 0.17 + 3.5i along c."]}, "run_times": {"this_property": ["r²SCAN single point with independent-particle optics (10 atoms, 484 k-points, 242-point k-mesh for the optics, 151 bands, k·p interpolation between the k-points): 2.7 min on 4 vCPUs (AMD EPYC)."]}}